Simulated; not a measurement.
{"subject": "Diffusion of one Ru adatom on W(110) with Al in a quarter of its top layer", "series": ["Adatoms on W(110) with Al in a quarter of its top layer, in which the adatom changes", "Ru adatoms on W(110), with a solute in a quarter of its top layer, in which the solute changes"], "substrate": "The cell has Al₄W₆₀ and one adatom, in 10.95 × 10.95 Å at 109°, and is 22.2 Å high. It was cut from the bcc crystal (a = 3.162 Å in r²SCAN+rVV10), with close-packed rows along x, and its lowest 32 atoms are held. The added element's arrangement is a chosen model, p(2×2), and wasn't compared with others, such as mixed, clustered or misfitted ones. The clean slab was relaxed in each semilocal method, also from one random shake, which found nothing lower by over 0.02 eV. No other reconstruction was tried, whatever the real face does.", "method": {"r²SCAN+rVV10": "Plane-wave PAW in the DFT code, with a cutoff of 450 eV (the middle of a smooth one), 3 × 3 k-points centred on Γ, Gaussian smearing of 0.15 eV extrapolated to zero, and a dipole correction. Spin is collinear, with a free moment. Each site and saddle is converged to 0.03 eV/Å on DFT's own forces, and each saddle's DFT curvature along its path is negative or nearly zero, unless a doubt says otherwise. Forces had an SCF tolerance of 1e-6 eV an atom, which is looser than the default. Each energy had the default, and the program's search for lower electronic states.", "PBEsol": "Converged in the same way at its own lattice constant (-0.2%), with a cutoff of 420 eV. Its points began at r²SCAN+rVV10's, and it had no search of its own for other sites or paths.", "RPBE": "Converged in the same way at its own lattice constant (+1.1%), with a cutoff of 420 eV. Its points began at r²SCAN+rVV10's, and it had no search of its own for other sites or paths.", "search": "The learned potential PET-MAD-S v1.6.0 and then PET-OMAD-S v1.0.0, corrected to this case's 19 r²SCAN+rVV10 points, proposed the structures. From 14 unlike places it found 2 sites and traced 4 paths between sites, and 2 exchanges with one surface atom, of which DFT followed the lowest if it came within about 0.6 eV of the hops. Every energy here is DFT's, but which sites a saddle joins, and the stability of each point in other directions, rest on that corrected potential. An exchange that DFT didn't follow can still end far below the adatom's lowest site.", "left_out": "The energies have no zero-point or thermal part, and no spin–orbit coupling. The cell is neutral, and the surface has no defects but those named."}, "known_errors": ["No measurement on a strained, capped, alloyed or partly covered metal was compared. Against 87 measured barriers on flat faces, mostly of metals, r²SCAN+rVV10's median error is 26% (0.08 eV), more often too high than too low, which misses our mark of 20%. Between cases that share an adatom or a substrate and differ by over 0.1 eV, it has the right order in 169 of 186 pairs, with a mean error of 47% of the mean difference. The measurements have errors too, and those of different laboratories sometimes differ severalfold. On the 67 that all three have, the median errors are 25% in r²SCAN+rVV10, 26% in PBEsol and 19% in RPBE.", "Against 26 measured adsorption energies of metal atoms, nearly all on metals, r²SCAN+rVV10's median error is 26% (0.53 eV; always guessing the measured median gives 15%), and it binds too strongly in 21. That misses our mark of 10%.", "A harder search from other starts, begun on another potential, was made for 24 random cases of this sort. It changed none of 31 barriers by over 0.03 eV, and 2 more had a value in only one of the searches. Rearranged structures are only met by chance, and it met one over 0.1 eV below the usual search's lowest in 1 of those cases. In one its lowest site was 1.6 eV (20%) higher.", "In 15 random cases on flat metals, two more layers with a finer k-mesh and more vacuum changed barriers by a mean of 0.01 eV (2% of their mean size) and at most 0.03 eV, and adsorption energies by a mean of 0.04 eV (1% or less of their mean size) and at most 0.14 eV. In 1 case the larger cell gave no barrier. In one more the two cells' lowest sites were unlike structures, 2.8 eV apart.", "In 11 random cases on flat metals, a wider cell changed barriers by a mean of 0.01 eV (3% of their mean size) and at most 0.07 eV, and adsorption energies by a mean of 0.04 eV (1% of their mean size) and at most 0.11 eV. In one more the two cells' lowest sites were unlike structures, 1.1 eV apart."], "meanings": "An adsorption energy is from the clean slab and the free atom, and is negative where the atom binds. A barrier for hopping is the highest saddle on the lowest route that was found from the adatom's lowest site to a copy of it, less that site's energy. A structure counts as rearranged, and not as a site, if an atom of the slab has left its place, or if the adatom lies over 2 Å below where it would touch the slab from above (by covalent radii).", "energies_eV": {"barrier for hopping, in the easiest direction": {"r²SCAN+rVV10": 1.201, "PBEsol": 1.234, "RPBE": 1.13}, "adsorption energy": {"r²SCAN+rVV10": -6.302, "PBEsol": -7.289, "RPBE": -5.87}}, "agreement_between_methods": ["The barrier for hopping spans 0.104 eV among these 3 methods, or 9% of their mean size.", "The adsorption energy spans 1.419 eV among these 3 methods, or 22% of their mean size.", "They agree on the sign of each energy that more than one of them gives."], "rates_per_second": {"about": "At 25, 100, 250 and 400 °C, for crossing one copy of that saddle from the site that its barrier counts from, by transition-state theory with no tunnelling or recrossing. Every method takes r²SCAN+rVV10's prefactors, which treat the adatom alone, on a held slab, as a quantum harmonic oscillator. The prefactors haven't been checked against measurements, and an error of 0.1 eV in a barrier changes a rate 49-fold at 25 °C and 5.6-fold at 400 °C.", "hopping, in the easiest direction": {"prefactor": "1.9e12, 1.9e12, 1.9e12, 1.9e12 (from vibrations of 2.0, 4.1 and 6.9 THz at the site, and 4.6 and 6.6 THz across the saddle)", "r²SCAN+rVV10": "9.5e-9, 1.1e-4, 5.1e0, 1.9e3", "PBEsol": "2.6e-9, 4.1e-5, 2.5e0, 1.1e3", "RPBE": "1.5e-7, 1.0e-3, 2.5e1, 6.6e3", "fastest_over_slowest": "57, 25, 10, 6"}}, "routes_in_r²SCAN+rVV10": {"barrier for hopping, in the easiest direction": "Routes of this height span the whole plane. On the corrected potential one of them has 2 moves, of 2.7 and 2.7 Å, and advances by (-5.5, 0.0) Å."}, "sites_and_saddles_in_r²SCAN+rVV10": {"lowest site": {"place": "a long bridge (the lattice's own site)", "nearest_neighbours_A": "2 W at 2.39, 1 Al at 2.68, 1 W at 2.81", "height_over_the_clean_slab's_outermost_atom_A": 1.53, "most_displaced_atom_of_the_slab": "W, by 0.09 Å", "adatom's_Bader_charge_e": -0.97, "adatom's_Hirshfeld_moment_muB": 0.0, "change_in_the_work_function_eV": -0.35, "atoms_around_the_adatom_A": "Ru 0.00 0.00 0.00; W -0.96 -1.36 -1.72; W 0.96 1.36 -1.72; Al 1.84 -1.30 -1.46; W -1.81 1.28 -1.72; W 0.04 -0.03 -3.88; Al -3.67 -1.33 -1.55; Al 0.03 3.90 -1.55"}, "saddle of the hop": {"energy_over_the_lowest_site_eV": 1.201, "place": "a short bridge", "nearest_neighbours_A": "1 W at 2.26, 1 Al at 2.33", "height_over_the_clean_slab's_outermost_atom_A": 1.57, "most_displaced_atom_of_the_slab": "Al, by 0.28 Å", "adatom's_Bader_charge_e": -0.95, "adatom's_Hirshfeld_moment_muB": 0.54, "cell's_moment_muB": 0.73, "change_in_the_work_function_eV": -0.27, "adatom's_rough_share_of_the_motion_along_the_path": 0.89, "atoms_around_the_adatom_A": "Ru 0.00 0.00 0.00; W -0.55 1.33 -1.73; Al 0.41 -1.49 -1.75; W 2.15 1.29 -1.76; W -2.33 -1.27 -1.71; W 3.10 -1.28 -1.77; W -3.30 1.30 -1.80; W 1.26 0.03 -3.93; W -1.44 -0.03 -3.92"}, "other site 1": {"energy_over_the_lowest_site_eV": 0.317, "place": "a long bridge (the lattice's own site)", "nearest_neighbours_A": "1 W at 2.40, 1 Al at 2.41, 2 W at 2.60", "height_over_the_clean_slab's_outermost_atom_A": 1.39, "most_displaced_atom_of_the_slab": "Al, by 0.34 Å", "adatom's_Bader_charge_e": -1.12, "adatom's_Hirshfeld_moment_muB": 0.0, "change_in_the_work_function_eV": -0.27, "atoms_around_the_adatom_A": "Ru 0.00 0.00 0.00; W 1.03 1.46 -1.60; Al -1.09 -1.54 -1.50; W 1.71 -1.22 -1.53; W -1.72 1.21 -1.53; W 0.02 0.03 -3.76"}}, "clean_surface": {"work_function_eV": {"r²SCAN+rVV10": 4.83, "PBEsol": 4.8, "RPBE": 4.56}, "top_layer's_d_band_centre_from_the_Fermi_level_eV": {"r²SCAN+rVV10": {"W": 0.07}}}, "free_atom": {"moment_muB": {"r²SCAN+rVV10": 4.0, "PBEsol": 4.0, "RPBE": 4.0}}, "run_times": ["r²SCAN+rVV10 relaxation of a bulk metal in the DFT code (1 atoms): 9 s on 8 vCPUs (AMD EPYC).", "r²SCAN+rVV10 relaxation of a clean slab (64 atoms): 420 s on 16 vCPUs (AMD EPYC).", "search for sites and paths on the learned potential PET-MAD-S v1.6.0 (65 atoms): 281 s on 8 vCPUs (Intel Xeon).", "r²SCAN+rVV10 single points that steer the search in the DFT code, 6 runs (65 atoms): 122 to 461 s each on 16 vCPUs (AMD EPYC).", "search for sites and paths on the learned potential PET-OMAD-S v1.0.0, corrected to the DFT points so far, 2 runs (65 atoms): 139 to 157 s each on 8 vCPUs (Intel Xeon).", "r²SCAN+rVV10 points that settle a minimum, and its search for lower states, in the DFT code, 2 runs (65 atoms): 546 to 873 s each on 16 vCPUs (AMD EPYC, Intel Xeon).", "r²SCAN+rVV10 points that settle a saddle, and its search for lower states, in the DFT code (65 atoms): 552 s on 16 vCPUs (AMD EPYC).", "r²SCAN+rVV10 single point of a clean slab, with the search for lower states, in the DFT code (64 atoms): 688 s on 16 vCPUs (Intel Xeon).", "r²SCAN+rVV10 states of a free atom in the DFT code (1 atoms): 40 s on 8 vCPUs (AMD EPYC).", "r²SCAN+rVV10 single points for the adatom's vibrations in the DFT code, 2 runs (65 atoms): 168 to 1,235 s each on 16 vCPUs (AMD EPYC, Intel Xeon).", "PBEsol relaxation of a bulk metal in the DFT code (1 atoms): 8 s on 8 vCPUs (AMD EPYC).", "PBEsol relaxation of a clean slab, 2 runs (64 atoms): 23 to 353 s each on 16 vCPUs (AMD EPYC, Intel Xeon).", "PBEsol single point of a clean slab, with the search for lower states, in the DFT code (64 atoms): 260 s on 16 vCPUs (Intel Xeon).", "PBEsol states of a free atom in the DFT code (1 atoms): 14 s on 8 vCPUs (AMD EPYC).", "PBEsol points that settle a minimum, and its search for lower states, in the DFT code (65 atoms): 699 s on 16 vCPUs (Intel Xeon).", "PBEsol points that settle a saddle, and its search for lower states, in the DFT code (65 atoms): 367 s on 16 vCPUs (AMD EPYC).", "RPBE relaxation of a bulk metal in the DFT code (1 atoms): 7 s on 8 vCPUs (AMD EPYC).", "RPBE relaxation of a clean slab, 2 runs (64 atoms): 19 to 207 s each on 16 vCPUs (AMD EPYC).", "RPBE single point of a clean slab, with the search for lower states, in the DFT code (64 atoms): 203 s on 16 vCPUs (AMD EPYC).", "RPBE states of a free atom in the DFT code (1 atoms): 16 s on 8 vCPUs (AMD EPYC).", "RPBE points that settle a minimum, and its search for lower states, in the DFT code (65 atoms): 460 s on 16 vCPUs (Intel Xeon).", "RPBE points that settle a saddle, and its search for lower states, in the DFT code (65 atoms): 371 s on 16 vCPUs (AMD EPYC)."]}